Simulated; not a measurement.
{"formula": "Cr2TcAsO6", "space_group": "P1", "property": "magnetic ground state among collinear orders", "method": {"name": "r²SCAN+U (U = 1 eV on Cr)", "program": "dft", "known_error": "On oxides and halides with a U in our tests, it told rightly whether a magnet has a net moment or is an antiferromagnet in 158 of 184, missed measured ordered moments by 0.3 μB on average, and gave an order to 10 of 11 that really have none. Its competing phases and elements may have used any of our builds. Put on one zero, their energies agreed within 0.13 meV per atom in nine of ten, but about one magnetic run in fifty ended in another state."}, "notes": ["The moments are spins alone, and a site's is that within a sphere whose radius is about 0.4 of its atom's shortest bond. That holds only a third to three quarters of a 4d or 5d ion's spin.", "A label such as Cr1 counts that element's sites, in the structure's order."], "caution": "Some of these results are doubtful; see the notes after them.", "values": {"magnetic_order": "ferrimagnetic", "kind_of_order_is_decided_in_this_method": true, "net_moment_μB_per_formula_unit": 4.0, "magnetisation_T": 0.41, "site_moments_μB": {"Cr1": 2.39, "Cr2": 2.98, "Tc": -1.4, "O1": -0.11, "O2": -0.03, "O3": -0.12, "O4": -0.03, "O5": -0.1}, "list_of_orders": [{"order": "the ground state's order (spins opposed in all of the Cr1–Tc pairs at 2.94 Å, all at 2.97 Å, all of the Cr2–Tc pairs at 3.15 Å, none of the Cr1–Cr2 pairs at 3.66 Å and none at 4.17 Å)", "energy_meV_per_magnetic_atom": -86}, {"order": "spins opposed in all of the Cr1–Tc pairs at 2.94 Å, all at 2.97 Å, none of the Cr2–Tc pairs at 3.15 Å, none of the Cr1–Cr2 pairs at 3.66 Å and all at 4.17 Å", "energy_meV_per_magnetic_atom": -76}, {"order": "spins opposed in all of the Cr1–Tc pairs at 2.94 Å, half at 2.97 Å, all of the Cr2–Tc pairs at 3.15 Å, all of the Cr1–Cr2 pairs at 3.66 Å and none at 4.17 Å", "energy_meV_per_magnetic_atom": -68}, {"order": "parallel spins", "energy_meV_per_magnetic_atom": 0}]}, "structure": {"cell": {"a": 4.994, "b": 5.068, "c": 5.796, "alpha": 65.9, "beta": 88.61, "gamma": 60.92}, "sites": [["Cr", "1a", 0, 0, 0], ["Cr", "1a", 0.466, 0.0612, 0.4247], ["Tc", "1a", 0.6729, 0.6501, 0.026], ["As", "1a", 0.2175, 0.5631, 0.6261], ["O", "1a", 0.045, 0.5602, 0.2054], ["O", "1a", 0.2755, 0.815, 0.7603], ["O", "1a", 0.3882, 0.8662, 0.2134], ["O", "1a", 0.595, 0.1356, 0.7615], ["O", "1a", 0.7364, 0.1953, 0.2115], ["O", "1a", 0.9488, 0.4555, 0.7939]], "relaxed_in": "r²SCAN+U (U = 1 eV on Cr)", "starting_structure": "a calculated one from the Alexandria database"}, "ground_state": {"method": "r²SCAN+U", "program": "dft", "energy_above_hull_meV_per_atom": 270}, "notes_on_the_results": {"notes": ["By their coarse meshes of k-points, the list's energies can be several meV off.", "Spins are opposed in all of the Cr1–Tc pairs at 2.91 Å and in all at 2.95 Å.", "This is the lowest state found from 32 collinear starts. The list's distances and energies, per Cr or Tc atom, are from rougher runs with fewer k-points, on the structure relaxed from parallel spins. With the two compared states relaxed and with the full k-points, this state lies 107 meV per Cr or Tc atom below parallel spins. The list leaves out further states, from −68 up.", "The electrons with a U may settle in several states, and this is the lowest that a search found in this cell.", "The crystal has moments on Tc, which has no U, and in our tests on such compounds the gap in r²SCAN+U was typically a third of HSE06's."]}}